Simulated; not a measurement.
{"formula": "Na", "space_group": "Im-3m", "property": "relaxed structure and ground state", "method": {"name": "vdW-DF-cx", "program": "VASP 6.6.1", "in_general": "The crystal is relaxed with density functional theory in VASP, a plane-wave PAW code, using vdW-DF-cx, a nonlocal van der Waals functional, with spin. DFT starts from a learned potential's guess (PET-MAD or PET-OMat) where that lies near the starting structure, and from the starting structure too where the guess goes far. A few collinear magnetic orders are tried wherever a moment survives, and the relaxation keeps the starting symmetry unless such an order lowers it. All this is at 0 K, for perfectly ordered crystals, without zero-point energy, spin–orbit coupling or a Hubbard U. VASP gives the energies, forces and stresses, and our own optimiser moves the atoms and the cell, with the stress corrected for the finite cutoff."}, "structure": {"cell": {"a": 4.259}, "sites": [["Na", "2a", 0, 0, 0]], "relaxed_in": "vdW-DF-cx", "starting_structure": "a measured one from the Crystallography Open Database", "before_relaxation": {"space_group": "Im-3m", "cell": {"a": 4.235}, "sites": [["Na", "2a", 0, 0, 0]]}}, "values": {"volume_Å3_per_atom": 38.63, "density_g_per_cm3": 0.99, "formation_energy_eV_per_atom": 0.0, "band_gap_eV": 0.0, "magnetic_order": "none"}, "measured": ["Measured at 78 K: a = 4.235 Å (Barrett, Acta Crystallographica, 1956; COD 9011002). The relaxed volume is 1.7% larger."], "notes_on_the_results": {"notes": ["Relaxed Na: space group Im-3m, 1 atom in the primitive cell, 38.63 Å³ per atom, 0.99 g/cm³", "Neighbours: Na has 8 Na at 3.69 Å [cube].", "Formation energy: 0.000 eV per atom, from bcc Na (space group Im-3m).", "Magnetism: no moments survive from a start with parallel spins. The first, coarse run had moments, which died in the relaxation.", "Band gap (vdW-DF-cx): none, so it is a metal. The density of states at the Fermi level, averaged over about 0.1 eV, is 0.48 per eV per atom."]}, "run_times": {"this_calculation": ["VASP, vdW-DF-cx single point (1 atom, 5×5×5 k-mesh, spin-polarised, light settings): 10 s on 16 vCPUs (Intel Xeon).", "The learned potential PET-OMat, finite-difference Hessian to precondition DFT's relaxation, 3 runs (1 atom): 9 to 13 s each on 4 vCPUs (Intel Xeon), summing to 31 s.", "VASP, vdW-DF-cx relaxation, 3 runs (1 atom, 3 steps): from 26 s to 32 s (both of those: 11×11×11 k-mesh, spin-polarised) on 16 vCPUs (AMD EPYC), summing to 85 s.", "VASP, vdW-DF-cx single point with band energies (1 atom, 11×11×11 k-mesh, bands at 107 k-points): 13 s on 16 vCPUs (AMD EPYC).", "Together these used 31 vCPU-minutes."]}}